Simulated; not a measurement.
{"formula": "Mg3IrCu2", "space_group": "P-3m1", "property": "relaxed structure and formation energy", "method": {"name": "r²SCAN", "program": "our DFT code", "known_error": "On alloys and other crystals with few anions or none in our tests, it missed measured formation enthalpies by 0.05 eV per atom and volumes by 1.5% on average. Its competing phases and elements may have used any of our builds. Put on one zero, their energies agreed within 0.13 meV per atom in nine of ten, but about one magnetic run in fifty ended in another state."}, "notes": ["A learned potential took the relaxation's first steps, and DFT finished it. No distortion of lower symmetry was looked for, except any that an order of spins or orbitals brings, so the crystal may be unstable against one.", "The values with spin–orbit coupling rest on a further run, with no atom moved. All the others leave it out. In our tests on six compounds, our DFT code and VASP differed by 0.01 eV per atom on average in the coupling's effect on the formation energy.", "The hull is built from a list of measured and predicted phases of these elements, in the same method. Most of those were relaxed by a learned potential and then loosely by DFT, which in a few left the potential's cell as it was.", "In our tests the cohesive energies of 22 transition metals missed by 0.4 eV per atom on average, and a compound carries its elements' errors in proportion.", "The states at the Fermi level are averaged over about 0.1 eV.", "A label such as Mg1 counts that element's sites, in the structure's order.", "The formation energy is relative to hcp Mg, fcc Ir and fcc Cu.", "Our list of phases has no other structure of this formula, so none was compared."], "values": {"formation_energy_eV_per_atom": -0.194, "energy_above_hull_meV_per_atom": 58, "cohesive_energy_eV_per_atom": 3.53, "band_gap_eV": 0.0, "states_at_fermi_level_per_eV_per_atom": 0.28, "unenhanced_sommerfeld_coefficient_mJ_per_K2_per_mol_of_atoms": 0.67, "density_g_per_cm3": 7.26, "volume_Å3_per_atom": 14.95, "magnetic_order": "none", "formation_energy_with_spin_orbit_eV_per_atom": -0.182, "band_gap_with_spin_orbit_eV": 0.0, "states_at_fermi_level_with_spin_orbit_per_eV_per_atom": 0.29, "dimensions_of_bonding": 3, "is_polar": false, "nearest_neighbours_Å": {"Mg–Cu": 2.63, "Mg–Ir": 2.67}, "neighbours": {"Mg1": "5 Cu (4 at 2.67 and 1 at 2.72 Å), 3 Ir at 2.67 Å and 6 Mg (3 at 3.10 and 3 at 3.12 Å)", "Mg2": "4 Cu (1 at 2.63 and 3 at 2.68 Å), 4 Ir (1 at 2.69 and 3 at 2.70 Å) and 6 Mg (3 at 3.09 and 3 at 3.10 Å)", "Mg3": "1 Ir at 2.68 Å, 7 Cu (3 at 2.69, 3 at 2.71 and 1 at 2.77 Å) and 6 Mg (3 at 3.10 and 3 at 3.12 Å)", "Ir": "8 Mg at 2.67 to 2.70 Å and 6 Cu (3 at 3.05 and 3 at 3.11 Å)", "Cu1": "8 Mg (2 at 2.67 and 6 at 2.68 Å) and 6 Ir at 3.11 Å", "Cu2": "8 Mg (6 at 2.69 and 2 at 2.72 Å) and 6 Cu at 3.15 Å", "Cu3": "8 Mg at 2.63 to 2.77 Å, 3 Ir at 3.05 Å and 3 Cu at 3.15 Å"}, "lowest_mixture_of_other_formulas": [{"formula": "Mg3Ir", "space_group": "P6_3cm", "share_of_atoms": 0.4, "formation_energy_eV_per_atom": -0.35, "structure_is_from": "the Materials Project"}, {"formula": "Mg2IrCu3", "space_group": "R-3m", "share_of_atoms": 0.4, "formation_energy_eV_per_atom": -0.215, "structure_is_from": "Alexandria"}, {"formula": "MgCu2", "space_group": "Fd-3m", "share_of_atoms": 0.2, "formation_energy_eV_per_atom": -0.126, "structure_is_from": "the Materials Project"}], "energy_above_that_mixture_meV_per_atom": 58}, "structure": {"cell": {"a": 4.386, "c": 10.772}, "sites": [["Mg", "2c", 0, 0, 0.2476], ["Mg", "2d", "1/3", "2/3", 0.082], ["Mg", "2d", "1/3", "2/3", 0.5834], ["Ir", "2d", "1/3", "2/3", 0.8319], ["Cu", "1a", 0, 0, 0], ["Cu", "1b", 0, 0, 0.5], ["Cu", "2d", "1/3", "2/3", 0.3263]], "relaxed_in": "r²SCAN", "before_relaxation": {"source": "a calculated one from the Alexandria database", "space_group": "P-3m1", "cell": {"a": 4.425, "c": 10.904}, "sites": [["Mg", "2c", 0, 0, 0.247], ["Mg", "2d", "1/3", "2/3", 0.0815], ["Mg", "2d", "1/3", "2/3", 0.5837], ["Ir", "2d", "1/3", "2/3", 0.8316], ["Cu", "1a", 0, 0, 0], ["Cu", "1b", 0, 0, 0.5], ["Cu", "2d", "1/3", "2/3", 0.3254]]}}, "notes_on_the_results": {"notes": ["No lower state came from starting with parallel or opposed spins."]}, "run_times": {"relaxation_and_ground_state": ["The learned potential PET-MAD, first guess at the structure, which DFT may not use (12 atoms): 12 s on 4 vCPUs (AMD EPYC).", "Our DFT code, r²SCAN single point, 8 runs (12 atoms): from 6 s (256 k-points, light settings) to 22 s (243 k-points, spin-polarised, light settings) on 4 vCPUs (AMD EPYC), summing to 2.0 min.", "Our DFT code, r²SCAN single point, 4 runs (24 atoms, 128 k-points, spin-polarised, light settings): 11 to 33 s each on 16 vCPUs (AMD EPYC), summing to 87 s.", "Our DFT code, r²SCAN relaxation (12 atoms, 243 k-points, 5 steps): 8 s on 16 vCPUs (AMD EPYC).", "Our DFT code, r²SCAN single point with band energies (12 atoms, 243 k-points, bands at 139 k-points): 10 s on 16 vCPUs (Intel Xeon).", "Our DFT code, r²SCAN single point with density of states (12 atoms, 144 k-points, 1,152-point k-mesh for the density of states): 11 s on 16 vCPUs (AMD EPYC).", "Our DFT code, r²SCAN+SOC single point with density of states (12 atoms, 144 k-points, 1,152-point k-mesh for the density of states): 29 s on 16 vCPUs (AMD EPYC).", "Together these used 47 vCPU-minutes."]}}